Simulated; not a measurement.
{"formula": "EuAl2", "space_group": "Fd-3m", "property": "Mössbauer parameters", "of": {"nucleus": "151Eu"}, "method": {"name": "r²SCAN", "program": "dft", "known_error": "In our tests its isomer shifts missed 26 measured ones by 1.3 mm/s on average, of a range of 14."}, "notes": ["The parameters are for atoms at rest. Velocities are for the γ ray of 21.54 keV. The coupling is eQVzz, for the ground level's tabulated quadrupole moment Q of +903 mb (Stone, IAEA, INDC(NDS)-0833, 2021).", "The isomer shift is against EuF₃, from the density at the nucleus by a straight line that is fitted to the measured shifts of 26 sites. It spreads the shifts of Eu(II) about half as widely again as they are measured. For Eu(III) it has held only in oxides and a fluoride. Beside Cl and Br, r²SCAN left that ion partly divalent, and its shift 4 mm/s too low. We haven't compared this nucleus's calculated couplings with measured ones.", "Spin–orbit coupling is left out, which can move the gradients at and beside Eu. In our tests it moved some heavy elements' by next to nothing, and Bi's in Bi₂Se₃ by over half.", "The gradients are those of the magnetic state, whose order, uneven filling of the orbitals or slight distortion can give a site a gradient or an asymmetry that the structure's symmetry forbids.", "In a metal, Eu that is really trivalent or of intermediate valence can come out too nearly divalent, with a shift that is several mm/s too low.", "The remaining notes are on the crystal's structure and ground state.", "r²SCAN puts Eu's filled 4f levels too high, which narrows the gap of a compound of divalent Eu or closes it, and its volume can be 5% too small.", "r²SCAN can choose the wrong magnetic order in a metal."], "caution": "The crystal's structure or ground state is in some doubt; see the notes after the results.", "structure": {"origin_choice": 2, "cell": {"a": 8.042}, "sites": [["Eu", "8a", 0.125, 0.125, 0.125], ["Al", "16d", 0.5, 0.5, 0.5]], "relaxed_in": "r²SCAN", "starting_structure": "a calculated one from the Materials Project"}, "values": {"sites": {"Eu": {"isomer_shift_mm_per_s": -6.4, "quadrupole_coupling_mm_per_s": -2.73, "Vzz_1e21_V_per_m2": -2.17, "asymmetry": 0.66, "Vzz_axis": "along ⟨110⟩"}}}, "ground_state": {"method": "r²SCAN", "program": "dft", "energy_above_hull_meV_per_atom": 0, "magnetic_order": "antiferromagnetic"}, "notes_on_the_results": {"notes": ["No hyperfine field is given, since in our tests at Eu and Gd its contact part was 3 to 8 times the whole measured field.", "The structure's symmetry would allow no gradient at Eu, but the magnetic order, or a distortion too slight to be shown, breaks that symmetry.", "The remaining notes are on the crystal's structure and ground state.", "Learned potentials relaxed some other structures of this formula and put them higher, and DFT didn't calculate them, so one may still be lower."]}, "run_times": {"this_property": ["r²SCAN single point with electric field gradients, 2 runs (12 atoms, spin-polarised): 23 s (360 k-points) and 38 s (720 k-points) on 16 vCPUs (AMD EPYC)."]}}